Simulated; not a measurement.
{"formula": "Sc(O2)(PO4)", "space_group": "P2_1/c", "property": "orbital make-up of the electronic states", "method": {"name": "r²SCAN, with Löwdin's projections of the states", "program": "our DFT code", "known_error": "In our tests on 61 crystals, our DFT code and VASP agreed within 0.05 eV on a centre and 1 point on a share nine times in ten, but another choice of orbitals often changes a share by 10 to 60% of itself, and typically moves a centre by 0.1 eV, or by 0.3 for an early metal's d and 0.7 for a metal's p."}, "notes": ["Our DFT code projects the states on free atoms' orbitals, made orthogonal by Löwdin's method, and our own script averages over energy, so counts and shares are approximate.", "A shell's centre is the mean energy of the middle 80% of its filled states, over all its element's atoms, and its marks are the means around their 10% and 90% points. Its count includes its share of the bonds, so a formally empty shell has one too.", "What a shell has below the lowest energy that is counted, as in the 2s bands of N, O and F, is left out, so its count can be short.", "Energies are from the valence-band top, and states are counted down to −12 eV. A shell may have gaps between its marks, so its centre is a mean and needn't be a level. Weight in a distant band can pull a mark far out, and the centre too.", "The shares of the highest filled and the lowest empty state are means over any states that are degenerate with them. Those within 0.3 eV can differ, since a flatter band nearby can outweigh that state.", "The rest of the states lies in shells that aren't named, such as most elements' outer s, or in no orbital, as between the atoms. Most metals' empty p shells aren't projected on, so their neighbours' counts and shares take in part of that weight.", "The d shell of Sc is wide enough to take in part of the neighbours' states, so its weight in the filled states can be too high.", "The remaining notes are on the crystal's structure and ground state.", "Where the moments lie on non-metals, the gap in r²SCAN can be far narrower than a hybrid functional's.", "r²SCAN can choose the wrong magnetic order, or give one to a crystal that really has none."], "structure": {"cell": {"a": 5.71, "b": 9.619, "c": 11.258, "beta": 118.69}, "sites": [["Sc", "4e", 0.1961, 0.1819, 0.1765], ["P", "4e", 0.1604, 0.6773, 0.6739], ["O", "4e", 0.0111, 0.7043, 0.5209], ["O", "4e", 0.0049, 0.2348, 0.7631], ["O", "4e", 0.2008, 0.5205, 0.7005], ["O", "4e", 0.2118, 0.0298, 0.6247], ["O", "4e", 0.2742, 0.498, 0.0394], ["O", "4e", 0.4317, 0.7509, 0.7374]], "relaxed_in": "r²SCAN", "starting_structure": "a calculated one from the Alexandria database"}, "values": {"filled_shells": {"Sc 3d": {"electrons_per_atom": 1.2, "centre_eV": -2.94, "lower_mark_eV": -6.1, "upper_mark_eV": -0.5}, "P 3p": {"electrons_per_atom": 1.0, "centre_eV": -4.72, "lower_mark_eV": -5.2, "upper_mark_eV": -2.1}, "O 2p": {"electrons_per_atom": 4.6, "centre_eV": -2.93, "lower_mark_eV": -6.9, "upper_mark_eV": -0.2}}, "shares_within_0.3_eV_of_the_valence_band_top_percent": {"O 2p": 98, "Sc 3d": 1, "the rest": 1}, "shares_within_0.3_eV_of_the_conduction_band_bottom_percent": {"O 2p": 98, "Sc 3d": 1, "the rest": 1}, "shares_of_the_highest_filled_state_percent": {"O 2p": 99, "the rest": 1}, "shares_of_the_lowest_empty_state_percent": {"O 2p": 96, "Sc 3d": 2, "the rest": 2}}, "ground_state": {"method": "r²SCAN", "program": "our DFT code", "energy_above_hull_meV_per_atom": 119, "magnetic_order": "antiferromagnetic"}, "run_times": {"this_property": ["Our DFT code, r²SCAN single point with density of states (32 atoms, 45 k-points, 360-point k-mesh for the density of states, spin-polarised): 4.8 min on 16 vCPUs (AMD EPYC)."]}}